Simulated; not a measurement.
{"formula": "KCrGeSe3", "space_group": "P2_1/m", "property": "band gap", "method": {"name": "HSE06, without phonons or spin–orbit coupling", "program": "dft", "known_error": "In our tests on 44 magnetic insulators of 3d metals, HSE06 missed the measured gap, mostly an edge of absorption, by 0.7 eV on average, and was usually too wide."}, "notes": ["The least direct gap is taken within one spin.", "HSE06's band edges were sought on its k-mesh, at points where the ground state's bands lie at or near their edges, and where its own levels pointed to a narrower gap. So a place that symmetry doesn't fix is usually taken from those bands, and is only rough.", "HSE06 can open a false gap in a magnetic chalcogenide, pnictide or intermetallic compound of V, Cr, Fe, Co or Ni that is really a metal, or make a real gap far too wide: in one of our tests three times the measured one.", "Coordinates of k are in the reciprocal axes of the conventional cell.", "The remaining notes are on the crystal's structure and ground state.", "r²SCAN+rVV10 can choose the wrong magnetic order, or give one to a crystal that really has none."], "caution": "The crystal's structure or ground state is in some doubt; see the notes after the results.", "values": {"band_gap_eV": 1.05, "gap_type": "indirect", "valence_top_at": "near k = (0.48, 0.09, −0.47)", "conduction_bottom_at": "zone-boundary point k = (0, 0, 0.5)", "least_direct_gap_eV": 1.35, "least_direct_gap_at": "near k = (0.46, 0.12, 0.02)"}, "structure": {"cell": {"a": 8.277, "b": 3.777, "c": 10.232, "beta": 110.53}, "sites": [["K", "2e", 0.2185, 0.25, 0.2608], ["Cr", "2e", 0.6294, 0.25, 0.1543], ["Ge", "2e", 0.1291, 0.25, 0.5541], ["Se", "2e", 0.1411, 0.25, 0.7951], ["Se", "2e", 0.5905, 0.25, 0.9008], ["Se", "2e", 0.6509, 0.25, 0.4155]], "relaxed_in": "r²SCAN+rVV10", "starting_structure": "a calculated one from the Open Quantum Materials Database"}, "ground_state": {"method": "r²SCAN+rVV10", "program": "dft", "energy_above_hull_meV_per_atom": 16, "band_gap_eV": 0.7, "magnetic_order": "ferromagnetic", "kind_of_order_is_decided_in_this_method": false}, "notes_on_the_results": {"notes": ["Both edges belong to the majority spin.", "The remaining notes are on the crystal's structure and ground state.", "The magnetic order is undecided, since the lowest states are too close to rank with confidence.", "The gap depends on the order: in r²SCAN+rVV10 and on the same k-points, another state, with opposed spins and no net moment, has a gap that is 0.07 eV wider."]}, "run_times": {"this_property": ["HSE06 single point with band energies (12 atoms, 30 k-points, bands at 10 k-points, spin-polarised): 2.3 min on 16 vCPUs (Intel Xeon).", "PBEsol+U single point (12 atoms, 12 k-points, spin-polarised): 11 s on 4 vCPUs (Intel Xeon).", "HSE06 single point (12 atoms, 30 k-points, spin-polarised): 58 s on 16 vCPUs (Intel Xeon).", "Together these used 53 vCPU-minutes."]}}